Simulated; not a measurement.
{"formula": "Sr2PuRuO6", "space_group": "P2_1/c", "property": "Bader charges", "method": {"name": "r²SCAN+U (U = 1 eV on Pu), with Bader's analysis of the density", "program": "our DFT code", "known_error": "In our tests on over 100 crystals, our DFT code's and VASP's mean charges of an element differed by 0.01 e in the median, and by about 0.3 e at most, in perchlorates, where our DFT code's match a calculation with all the electrons."}, "notes": ["A Bader charge is not an oxidation state: in a salt it's usually smaller, and in an alloy it also counts how the atoms share the space.", "Our own script averages the atoms' charges, and gives any maximum of the density on a bond between two like atoms of a non-metal or metalloid to those atoms.", "The values leave out spin–orbit coupling.", "The remaining notes are on the crystal's structure and ground state.", "The magnetic orders were compared without spin–orbit coupling, which is strong on Ru, and can change which is lowest.", "r²SCAN+U can choose the wrong magnetic order, or give one to a crystal that really has none."], "caution": "The crystal's structure or ground state is in some doubt; see the notes after the results.", "values": {"mean_charges_e": {"Sr": 1.62, "Pu": 2.34, "Ru": 1.86, "O": -1.24}, "mean_basin_volumes_Å3": {"Sr": 16.4, "Pu": 15.5, "Ru": 10.7, "O": 13.3}}, "structure": {"cell": {"a": 5.785, "b": 5.826, "c": 10.056, "beta": 124.82}, "sites": [["Sr", "4e", 0.2584, 0.0366, 0.75], ["Pu", "2a", 0, 0, 0], ["Ru", "2d", 0.5, 0, 0.5], ["O", "4e", 0.1859, 0.0184, 0.2608], ["O", "4e", 0.2626, 0.7037, 0.0398], ["O", "4e", 0.3466, 0.2293, 0.0414]], "relaxed_in": "r²SCAN+U (U = 1 eV on Pu)", "starting_structure": "a calculated one from the Alexandria database"}, "ground_state": {"method": "r²SCAN+U", "program": "our DFT code", "energy_above_hull_meV_per_atom": 38, "magnetic_order": "ferrimagnetic"}, "notes_on_the_results": {"notes": ["The remaining notes are on the crystal's structure and ground state.", "The ground state's moments on plutonium are the spins alone, without the orbital moments that spin–orbit coupling brings. The real moments on plutonium, and their order, may be quite different, or they may vanish.", "The crystal has moments on Ru, which has no U, and in our tests on such compounds so narrow a gap in r²SCAN+U was typically a seventh of HSE06's."]}, "run_times": {"this_property": ["Our DFT code, r²SCAN+U single point with Bader charges (20 atoms, 150 k-points, spin-polarised): 52 s on 16 vCPUs (Intel Xeon)."]}}